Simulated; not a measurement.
{"material": "amorphous SiO₂/largely crystalline HfO₂ with an oxide layer of 75% Mg and 25% Sc", "family": "dipole layers between amorphous silica and largely crystalline hafnia", "design": {"dopant": "Mg", "codopant": "Sc", "share": 25}, "added_cations_1e14_per_cm2": {"Mg": 5.44, "Sc": 1.81}, "method": "Learned potentials made this structure. NEP89 quenched the two films, and PET-MAD relaxed them, and then, with every mass set to 25 u, melted the middle of the stack at 5000 K, held it at 3200 K for 4.5 ps, cooled it to 1400 K in 9 ps and then to 100 K, and relaxed it. r²SCAN at 500 eV (PAW, Γ point, dipole correction) then relaxed it for up to 12 steps, towards 0.12 eV/Å. Atoms tagged 0 stayed where the potentials put them, and those tagged 2 moved as one body. The undoped stacks' and crystalline oxides' values were calculated beforehand in the DFT code, with the same PAW files. A threshold shift is the vacuum step of a blank, which is the same stack with a layer of HfO₂, less this stack's.", "check_against_measurements": "This method missed its check: for six elements, differences between mean shifts were 0.32 V off, where 0.25 was allowed and predicting no change gives 0.44. That supports a large change's direction, and not its size. The other quantities are unchecked. Measured with Sc alone, in other stacks: −0.05 V for a whole film of its oxide, with fixed charge taken out (Adachi et al., ECS Transactions 11(4), 157, 2007).", "limits": "There is no silicon channel, gate metal or fixed charge, and the layer was put at the interface by hand. The potentials have no explicit long-range electrostatics. PET-MAD's energies favour large dipoles more than r²SCAN's do, so it probably exaggerates differences between layers. The slab's free faces can set its gap. The melt's height is fixed by an assumed volume for each oxide, which the added thickness mostly repeats.", "note": "This is one small glass. Its step scatters from glass to glass by 0.6 to 1.2 V, depending on the layer, so only the mean of many is a prediction. A state's shares are as the DFT code divides it among the atoms, and another division would give other shares.", "zero_of_the_shifts": "The blank only adds HfO₂ to HfO₂, which should shift nothing, yet its vacuum step lies 0.26 ± 0.05 V from that of the stack with no layer, for an unknown cause. So the zero of these shifts is unsure by about that much, and those from the blank were mostly more negative than the measured ones.", "threshold_shift_of_all_cells_V": {"mean": -0.385, "standard_error": 0.079, "cells": 128, "mean_from_the_stack_with_no_layer": -0.121}, "r2SCAN": {"vacuum_step_hafnia_less_silica_eV": -1.665, "slab_gap_eV": 3.985, "highest_filled_state_shares": {"O": 0.95, "Si": 0.04, "Hf": 0.0, "Sc": 0.0, "Mg": 0.01}, "lowest_empty_state_shares": {"O": 0.4, "Si": 0.0, "Hf": 0.6, "Sc": 0.0, "Mg": 0.0}, "threshold_shift_V": 0.897, "largest_force_left_eV_per_angstrom": 0.973, "dopants": {"Mg": {"effective_coordination_number": 4.4, "oxygen_bond_angstrom": 2.024, "share_of_its_oxygens_on_Si": 0.52, "share_of_its_oxygens_on_Hf": 0.61}, "Sc": {"effective_coordination_number": 3.96, "oxygen_bond_angstrom": 2.032, "share_of_its_oxygens_on_Si": 0.88, "share_of_its_oxygens_on_Hf": 0.25}}, "Si_O_Si_bridges": 39, "oxygens_on_one_Si": 18, "O_O_bonds": 0}, "structure_from_the_learned_potentials": {"cell_angstrom": [10.5, 10.5, 28.0], "elements": "O Si Si O O Si Si O O Si O O O O O O Si Si O O O O O Si O O O O O Si O O Si Si Si O O O O O Si O Si O O Si O Si O O O O O O Si Si Si O Si O Si O O O O O Si Si Si O O O O O Hf O O O O O Hf O Hf O Hf O O O O Hf O O O O O Hf O Hf Hf O Hf O O Hf Hf O O O O Hf O O Hf O O Hf Hf O Hf Hf O Hf Hf O O O Hf O O O O Hf O Hf O O Hf Hf O O O O O O Sc Mg O Sc O O Mg Mg Mg O O Mg O O O Mg O", "tags": "10001001011011011111001100001111101001110010110010011001110010110010011122221221212122121122222112222121121211221221121211111121211221122211111111111111111111111", "positions_angstrom": [[1.225, 4.993, 13.157], [0.858, 0.258, 6.684], [0.683, 7.931, 6.336], [0.767, 7.976, 7.966], [7.961, 2.662, 11.046], [5.648, 7.048, 6.59], [1.409, 3.101, 6.749], [4.87, 8.936, 15.181], [6.904, 7.275, 5.538], [8.447, 8.929, 14.231], [8.222, 7.807, 11.178], [8.52, 2.298, 8.211], [8.802, 8.048, 15.616], [5.216, 1.793, 11.784], [2.857, 6.079, 8.056], [2.51, 2.176, 13.38], [0.78, 6.041, 11.997], [3.748, 2.768, 14.3], [9.897, 9.215, 13.581], [2.122, 8.892, 10.135], [10.346, 3.455, 6.491], [1.143, 9.414, 5.802], [0.557, 1.432, 18.946], [8.432, 9.281, 10.498], [4.306, 6.373, 5.935], [8.108, 4.556, 6.99], [7.948, 8.412, 7.623], [8.141, 2.042, 5.738], [6.314, 1.381, 9.485], [7.486, 2.49, 9.495], [6.99, 5.555, 11.763], [1.58, 5.983, 10.564], [3.654, 8.618, 10.714], [8.178, 8.204, 6.002], [4.97, 1.071, 10.344], [1.36, 10.481, 8.207], [1.685, 6.778, 5.808], [1.709, 2.288, 10.86], [7.008, 9.34, 9.625], [1.988, 9.113, 14.356], [8.206, 0.493, 6.292], [6.148, 6.028, 7.739], [8.036, 3.672, 15.109], [6.993, 0.261, 7.387], [1.078, 7.609, 12.467], [0.93, 9.088, 13.129], [1.627, 2.932, 8.336], [8.802, 3.104, 6.815], [9.929, 9.298, 9.757], [5.395, 8.51, 7.32], [6.852, 3.969, 9.241], [0.049, 2.304, 12.919], [3.981, 7.088, 10.091], [9.749, 0.4, 6.806], [2.838, 5.842, 6.462], [2.622, 2.853, 9.626], [8.307, 6.207, 10.985], [4.117, 8.312, 12.256], [6.639, 9.308, 8.055], [1.596, 1.596, 6.116], [1.377, 1.62, 12.276], [2.412, 4.269, 6.176], [4.512, 9.974, 10.319], [3.803, 1.793, 9.454], [9.667, 7.594, 5.813], [8.064, 9.692, 5.297], [2.934, 5.885, 9.662], [0.899, 9.18, 9.057], [7.376, 5.182, 8.307], [8.337, 5.96, 9.363], [8.231, 5.076, 18.061], [3.34, 4.309, 9.908], [4.496, 6.767, 20.892], [4.166, 8.516, 22.703], [3.018, 10.267, 22.277], [6.975, 5.017, 22.656], [6.952, 4.876, 15.298], [9.419, 8.52, 22.7], [7.018, 10.27, 20.697], [2.922, 3.806, 15.304], [0.354, 1.517, 21.17], [3.389, 10.258, 17.025], [5.611, 5.016, 21.178], [8.41, 10.426, 11.57], [3.021, 3.267, 22.274], [1.723, 5.022, 22.653], [3.03, 4.868, 18.232], [7.024, 6.761, 20.695], [5.442, 3.348, 17.02], [7.321, 10.392, 18.565], [4.494, 3.267, 20.884], [4.492, 10.27, 20.892], [9.745, 6.771, 20.887], [1.721, 1.517, 22.643], [9.418, 5.022, 22.703], [2.009, 10.175, 18.612], [3.494, 6.818, 16.564], [8.274, 6.767, 22.28], [5.609, 1.519, 21.181], [9.416, 1.513, 22.698], [8.272, 3.268, 22.285], [0.605, 1.609, 15.417], [1.768, 3.271, 20.69], [1.804, 3.395, 18.619], [4.739, 5.253, 15.787], [7.024, 3.268, 20.698], [3.033, 1.74, 18.508], [9.744, 3.271, 20.894], [3.124, 8.373, 18.652], [9.931, 1.507, 17.194], [9.738, 10.267, 20.882], [6.977, 8.517, 22.648], [0.8, 3.489, 14.557], [1.768, 10.264, 20.689], [1.773, 6.767, 20.69], [7.073, 3.37, 18.396], [7.04, 6.652, 18.618], [4.163, 1.522, 22.702], [4.591, 8.463, 17.179], [3.02, 6.766, 22.278], [7.687, 2.833, 13.745], [4.614, 1.533, 17.352], [2.046, 6.615, 18.437], [7.303, 7.922, 13.662], [0.602, 5.077, 19.109], [0.531, 6.783, 17.087], [0.359, 5.021, 21.175], [6.036, 6.82, 16.827], [1.725, 8.519, 22.647], [9.544, 4.358, 15.023], [0.625, 8.602, 19.057], [8.272, 10.266, 22.279], [6.974, 1.521, 22.657], [9.932, 8.524, 17.313], [5.871, 8.574, 18.896], [4.165, 5.013, 22.697], [0.358, 8.521, 21.172], [5.606, 8.518, 21.178], [8.42, 8.143, 18.535], [6.03, 0.019, 16.925], [5.921, 4.996, 19.122], [8.8, 10.301, 17.214], [0.765, 10.122, 17.009], [0.496, 3.426, 17.079], [6.407, 3.467, 12.248], [7.27, 6.781, 15.241], [9.71, 5.754, 11.669], [5.872, 0.021, 14.858], [1.283, 10.492, 12.288], [4.272, 1.452, 15.159], [10.029, 5.09, 17.359], [3.565, 7.909, 14.12], [5.866, 7.112, 12.56], [5.826, 1.489, 18.997], [4.95, 3.659, 13.772], [1.998, 0.16, 15.529], [8.321, 1.727, 18.72], [8.166, 2.726, 16.458], [7.768, 10.388, 14.433], [8.711, 1.517, 12.527], [4.863, 6.348, 14.201]]}, "structure_after_r2SCAN": {"cell_angstrom": [10.5, 10.5, 28.0], "elements": "O Si Si O O Si Si O O Si O O O O O O Si Si O O O O O Si O O O O O Si O O Si Si Si O O O O O Si O Si O O Si O Si O O O O O O Si Si Si O Si O Si O O O O O Si Si Si O O O O O Hf O O O O O Hf O Hf O Hf O O O O Hf O O O O O Hf O Hf Hf O Hf O O Hf Hf O O O O Hf O O Hf O O Hf Hf O Hf Hf O Hf Hf O O O Hf O O O O Hf O Hf O O Hf Hf O O O O O O Sc Mg O Sc O O Mg Mg Mg O O Mg O O O Mg O", "tags": "10001001011011011111001100001111101001110010110010011001110010110010011122221221212122121122222112222121121211221221121211111121211221122211111111111111111111111", "positions_angstrom": [[1.252, 5.387, 13.064], [0.858, 0.258, 6.684], [0.683, 7.931, 6.336], [0.767, 7.976, 7.966], [7.878, 2.643, 10.999], [5.648, 7.048, 6.59], [1.409, 3.101, 6.749], [4.707, 9.387, 14.79], [6.904, 7.275, 5.538], [8.079, 9.33, 13.985], [8.394, 7.911, 11.12], [8.52, 2.298, 8.211], [8.136, 8.549, 15.463], [5.264, 1.159, 11.966], [2.857, 6.079, 8.056], [2.292, 2.333, 13.297], [0.668, 6.289, 11.866], [3.664, 3.197, 13.781], [9.686, 9.409, 13.743], [2.077, 8.898, 10.13], [10.346, 3.455, 6.491], [1.143, 9.414, 5.802], [0.4, 2.128, 18.505], [8.474, 9.384, 10.456], [4.306, 6.373, 5.935], [8.108, 4.556, 6.99], [7.948, 8.412, 7.623], [8.141, 2.042, 5.738], [6.169, 1.455, 9.496], [7.439, 2.458, 9.456], [6.918, 5.778, 11.619], [1.526, 6.151, 10.48], [3.598, 8.617, 10.619], [8.178, 8.204, 6.002], [4.927, 0.91, 10.398], [1.36, 10.481, 8.207], [1.685, 6.778, 5.808], [1.462, 2.537, 10.794], [7.027, 9.411, 9.622], [1.763, 9.416, 14.126], [8.206, 0.493, 6.292], [6.148, 6.028, 7.739], [7.875, 4.292, 14.794], [6.993, 0.261, 7.387], [0.692, 7.898, 12.247], [0.619, 9.335, 13.0], [1.627, 2.932, 8.336], [8.802, 3.104, 6.815], [9.925, 9.411, 9.671], [5.395, 8.51, 7.32], [6.852, 3.969, 9.241], [-0.195, 2.686, 12.778], [3.99, 7.061, 10.112], [9.749, 0.4, 6.806], [2.838, 5.842, 6.462], [2.554, 2.9, 9.675], [8.306, 6.34, 10.905], [3.924, 8.45, 12.18], [6.639, 9.308, 8.055], [1.596, 1.596, 6.116], [1.081, 1.894, 12.192], [2.412, 4.269, 6.176], [4.5, 9.864, 10.054], [3.688, 1.788, 9.809], [9.667, 7.594, 5.813], [8.064, 9.692, 5.297], [2.896, 5.909, 9.653], [0.899, 9.18, 9.057], [7.376, 5.182, 8.307], [8.323, 6.016, 9.306], [8.109, 5.724, 17.752], [3.286, 4.347, 9.904], [4.313, 7.412, 20.431], [3.983, 9.161, 22.242], [2.834, 10.912, 21.816], [6.792, 5.662, 22.196], [6.828, 5.462, 15.039], [9.236, 9.164, 22.24], [6.834, 10.915, 20.237], [2.98, 4.199, 14.904], [0.17, 2.162, 20.71], [3.134, 10.929, 16.483], [5.427, 5.661, 20.718], [8.493, 10.513, 11.54], [2.837, 3.911, 21.814], [1.539, 5.667, 22.192], [2.88, 5.494, 17.475], [6.84, 7.406, 20.235], [5.248, 3.969, 16.7], [7.098, 10.939, 18.125], [4.31, 3.912, 20.423], [4.309, 10.914, 20.432], [9.561, 7.415, 20.427], [1.538, 2.162, 22.182], [9.235, 5.667, 22.243], [1.817, 10.841, 18.143], [3.092, 7.597, 16.178], [8.09, 7.412, 21.82], [5.425, 2.164, 20.721], [9.233, 2.158, 22.238], [8.088, 3.913, 21.825], [0.284, 2.06, 15.135], [1.585, 3.916, 20.23], [1.687, 4.015, 18.146], [4.282, 5.779, 15.956], [6.84, 3.912, 20.238], [2.891, 2.36, 18.022], [9.561, 3.916, 20.434], [2.917, 9.1, 18.251], [9.652, 2.097, 16.856], [9.555, 10.912, 20.421], [6.794, 9.162, 22.188], [0.636, 3.936, 14.371], [1.585, 10.909, 20.229], [1.589, 7.411, 20.23], [6.907, 3.98, 18.02], [6.92, 7.296, 18.202], [3.979, 2.166, 22.242], [4.41, 9.196, 16.802], [2.837, 7.411, 21.818], [7.477, 3.326, 13.538], [4.485, 2.089, 16.821], [1.755, 7.361, 17.922], [6.942, 8.396, 13.277], [0.513, 5.703, 18.622], [0.221, 7.43, 16.605], [0.176, 5.666, 20.715], [5.621, 7.389, 16.635], [1.542, 9.164, 22.187], [9.404, 4.901, 14.647], [0.412, 9.144, 18.597], [8.088, 10.911, 21.818], [6.791, 2.166, 22.197], [9.621, 9.141, 16.861], [5.657, 9.214, 18.531], [3.981, 5.658, 22.237], [0.174, 9.165, 20.712], [5.423, 9.163, 20.718], [8.174, 8.946, 18.222], [5.758, 0.491, 16.572], [5.737, 5.643, 18.675], [8.555, 10.951, 16.71], [0.529, 10.642, 16.64], [0.46, 4.093, 16.53], [6.413, 3.812, 11.916], [6.566, 7.36, 14.893], [9.66, 5.747, 11.568], [5.553, 0.421, 13.904], [0.877, 10.777, 12.19], [4.492, 2.074, 14.658], [9.817, 5.689, 16.82], [3.316, 8.194, 14.068], [5.542, 7.192, 12.394], [5.645, 2.122, 18.539], [4.567, 3.858, 12.681], [1.665, 0.617, 15.082], [8.138, 2.293, 18.379], [8.04, 3.396, 16.185], [7.55, 10.884, 14.017], [8.502, 1.623, 12.619], [4.634, 6.631, 14.177]]}, "run_times": ["melt and quench of 2 cells with the learned potential PET-MAD, 64 runs (161 atoms): 1,972 to 5,791 s each on 4 vCPUs (AMD EPYC, Intel Xeon).", "r²SCAN relaxation, 128 runs (161 atoms): 85 to 767 s each on 16 vCPUs (AMD EPYC, Intel Xeon).", "HSE06 single point, 4 runs (161 atoms): 411 to 1,130 s each on 16 vCPUs (AMD EPYC, Intel Xeon)."]}